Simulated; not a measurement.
{"formula": "CsMoO2F3", "space_group": "Imma", "property": "electric field gradients and quadrupole couplings", "method": {"name": "r²SCAN", "program": "dft", "known_error": "In our tests on 74 crystals, 83 quadrupole couplings of various elements lay typically 10% from the measured ones, and within 25% four times in five, though small ones can be far off."}, "notes": ["The gradients are for atoms at rest. Vzz is the tensor's principal value of largest size. A coupling is the size of eQVzz/h, for the isotope's tabulated quadrupole moment Q (Stone, IAEA, INDC(NDS)-0833, 2021). A site's number counts its element's sites in the structure's order.", "The remaining notes are on the crystal's structure and ground state.", "In a wide-gap oxide of Ti, V, Nb, Ta, Mo or W, the gap in r²SCAN is typically 0 to 15% below the measured edge of absorption, by our tests."], "values": {"sites": {"Cs": {"Vzz_1e21_V_per_m2": 6.33, "asymmetry": 0.09, "isotope": "133Cs", "quadrupole_coupling_size_MHz": 0.525, "highest_NQR_line_MHz": 0.112}, "Mo": {"Vzz_1e21_V_per_m2": -6.47, "asymmetry": 0.05, "isotope": "95Mo", "quadrupole_coupling_size_MHz": 3.44, "highest_NQR_line_MHz": 1.03}, "O": {"Vzz_1e21_V_per_m2": 5.86, "asymmetry": 0.08, "Vzz_axis": "along b", "isotope": "17O", "quadrupole_coupling_size_MHz": 3.63, "highest_NQR_line_MHz": 1.09}, "F1": {"Vzz_1e21_V_per_m2": 10.0, "asymmetry": 0.08}, "F2": {"Vzz_1e21_V_per_m2": 8.54, "asymmetry": 0.04}}}, "structure": {"cell": {"a": 5.615, "b": 6.411, "c": 14.268}, "sites": [["Cs", "4e", 0, 0.25, 0.6299], ["Mo", "4e", 0, 0.25, 0.135], ["O", "8i", 0.2355, 0.25, 0.0605], ["F", "4c", 0.25, 0.25, 0.25], ["F", "8h", 0, 0.0394, 0.8333]], "relaxed_in": "r²SCAN", "starting_structure": "a measured one from the Crystallography Open Database"}, "ground_state": {"method": "r²SCAN", "program": "dft", "energy_above_hull_meV_per_atom": 0, "magnetic_order": "none"}, "notes_on_the_results": {"notes": ["By Löwdin's projections, O's p orbital along the axis of Vzz holds 1.46 electrons, and the two across it 1.57 each on average. These counts move charge from anions to cations, so they compare only between sites with like neighbours, and to about 0.03 electron. In our tests an imbalance of under 0.2 electron followed the gradient poorly."]}, "run_times": {"this_property": ["r²SCAN single point with electric field gradients (14 atoms, 147 k-points): 13 s on 4 vCPUs (AMD EPYC).", "r²SCAN single point (14 atoms, 147 k-points): 15 s on 4 vCPUs (AMD EPYC).", "Together these used 1.9 vCPU-minutes."]}}